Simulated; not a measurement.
{"material": "amorphous Hf₅₃Zr₄₇ oxynitride with 13% N", "family": "amorphous high-κ oxides", "design": {"base": "Zr", "second": "Hf", "second_percent": 53, "third": null, "third_percent": 0, "fourth": null, "fourth_percent": 0, "nitrogen": 13}, "nominal_atomic_percent": {"Hf": 18.42, "N": 8.48, "O": 56.77, "Zr": 16.33}, "method": "One cell of this glass, which learned potentials quenched from the melt and DFT then relaxed. One cell's values scatter about the glass's. Springs kept the hot anions from pairing. So fast a quench leaves more disorder than a real glass has, and the composition may really crystallise or unmix. VASP then calculated the cells in r²SCAN+rVV10 at one k-point, without spin. A learned potential proposes how the ions follow a strain or a field, and directions in which it slides are pinned. That can leave one cell's modulus a fifth too high. The moduli are Voigt's averages, an upper bound. Neighbours are counted within 1.32 times the cation's usual distance to its three nearest anions, and their means are over the cations. The mean bond length averages each kind of bond's median. The formation energy is from the elements' crystals and molecules, with no correction. The electrons' responses are plain r²SCAN's. The spectrum is of independent electrons on a finer mesh, with the empty bands raised by HSE06's shift. Tauc's line is fitted where α is 30,000 to 200,000 per cm, and no gap is given where it ends well below the cells' lowest transitions. The index is at 633 nm, from ε∞ in a finite field, with that spectrum's dispersion.", "check_against_measurements": {"summary": "Against measurements on dense films and bulk glasses of oxides and oxynitrides, this method's mean error, and its root-mean-square error in a change, were: density 1% low and 5% (45 cases); Young's modulus 18% low and 21% (29 cases); index 1% high and 3% (34 cases); dielectric constant κ 3% low and 37% (76 cases); Tauc gap 13% low and 23% (31 cases, and 1 with no value). Over amorphous materials of all sorts, they were 1% high and 2% for 50 bond lengths, and 1% high and 13% for 53 coordination numbers. No formation energy or thermal conductivity was compared.", "properties": {"density": {"bar": "met", "least_change_taken_as_resolved": "12%"}, "Young's modulus": {"bar": "missed, with an error in a change of 21% (23% among films), against a bar of 11% and 64% for predicting no change", "least_change_taken_as_resolved": "26%"}, "refractive index": {"bar": "missed, with an error in a change of 4.1% among films, against a bar of 3.5% and 19% for predicting no change", "least_change_taken_as_resolved": "7%"}, "dielectric constant κ": {"bar": "missed, with an error in a change of 37% (45% among films), against a bar of 15% and 90% for predicting no change", "least_change_taken_as_resolved": "57%"}, "Tauc gap": {"bar": "missed, with an error in a change of 23%, against a bar of 9% and 39% for predicting no change", "least_change_taken_as_resolved": "26%"}, "mean bond length": {"bar": "missed, with an error in a change of 2.7% among films, against a bar of 2% and 22% for predicting no change", "least_change_taken_as_resolved": "4%"}, "mean coordination number": {"bar": "missed, with an error in a change of 13% (15% among films), against a bar of 10% and 69% for predicting no change", "least_change_taken_as_resolved": "17%"}}}, "known_limit": "In the comparison with measurements, five of nine films with much La or Zr had a calculated κ of 1.6 to 1.8 times the measured one, though two of LaLuO₃ had a third too little. So a rise in κ that comes from adding either may not be real.", "atoms_in_the_cell": {"Hf": 18, "N": 8, "O": 56, "Zr": 16}, "density_g_per_cm3": 7.743, "youngs_modulus_gpa": 145.766, "mean_coordination": 6.294, "mean_bond_length_angstrom": 2.119, "formation_energy_ev_per_atom": -3.42, "static_dielectric_constant": 22.137, "refractive_index": 2.251, "tauc_gap_ev": 4.231, "bulk_modulus_gpa": 133.074, "shear_modulus_gpa": 55.322, "electronic_dielectric_constant": 4.86, "hse06_gap_between_levels_at_gamma_ev": 4.32, "failures": [], "structure_from_the_learned_potential": {"cubic_cell_side_angstrom": 10.686, "positions_angstrom": {"Hf": [[9.626, 0.786, 6.281], [8.994, 7.91, 3.953], [6.232, 0.719, 10.588], [3.353, 9.424, 0.475], [5.323, 0.666, 5.516], [3.581, 8.28, 5.113], [0.384, 3.61, 8.171], [1.621, 2.795, 4.904], [6.078, 8.417, 3.299], [9.05, 9.974, 1.291], [5.488, 3.901, 0.132], [3.923, 2.414, 2.525], [4.951, 9.271, 7.895], [8.017, 8.816, 6.846], [6.656, 3.564, 4.874], [4.25, 2.873, 7.753], [0.016, 10.073, 9.091], [2.044, 10.571, 6.619]], "N": [[0.75, 5.806, 8.408], [4.922, 9.941, 9.846], [2.262, 2.94, 1.32], [3.908, 0.781, 6.982], [4.911, 8.24, 1.479], [5.614, 5.05, 5.649], [4.894, 9.695, 4.366], [0.089, 3.322, 3.667]], "O": [[8.424, 1.625, 4.84], [5.4, 2.169, 4.086], [9.929, 5.951, 3.028], [5.684, 4.141, 8.679], [9.292, 4.165, 9.187], [7.282, 1.968, 9.427], [9.416, 7.646, 7.843], [6.442, 10.205, 6.772], [9.666, 0.496, 10.398], [0.692, 0.964, 5.217], [6.724, 8.12, 8.348], [4.829, 4.291, 2.144], [2.69, 4.124, 3.713], [7.772, 9.441, 2.891], [2.06, 8.924, 2.078], [3.554, 4.983, 10.571], [8.251, 4.21, 6.016], [10.468, 0.548, 2.468], [2.025, 6.083, 1.953], [0.719, 0.927, 7.728], [8.061, 4.005, 3.404], [9.37, 9.509, 5.381], [2.813, 1.38, 3.943], [4.341, 6.827, 3.787], [3.716, 5.343, 7.49], [0.405, 2.576, 9.957], [0.825, 9.064, 7.493], [3.201, 0.498, 1.554], [7.313, 7.944, 5.128], [5.028, 7.639, 6.392], [9.953, 6.716, 5.413], [2.362, 3.193, 8.559], [10.174, 8.608, 2.443], [6.207, 2.447, 6.641], [7.482, 6.826, 2.829], [5.466, 2.016, 1.219], [0.509, 4.05, 6.147], [7.331, 9.671, 0.221], [3.149, 8.92, 7.083], [3.245, 3.295, 6.026], [8.078, 1.277, 1.434], [7.635, 5.633, 8.127], [1.865, 10.553, 10.01], [4.387, 2.142, 9.701], [5.769, 5.965, 0.491], [2.216, 6.704, 5.593], [9.741, 3.488, 1.434], [7.473, 3.987, 0.458], [10.372, 5.823, 0.514], [2.296, 7.713, 10.452], [10.266, 8.677, 10.543], [9.358, 2.412, 7.506], [4.571, 7.273, 9.06], [9.009, 10.338, 7.846], [1.948, 9.499, 4.813], [8.084, 6.914, 0.072]], "Zr": [[7.64, 3.551, 7.89], [9.152, 2.094, 3.015], [1.636, 10.6, 3.102], [4.101, 6.191, 1.779], [9.078, 2.453, 10.519], [6.203, 7.89, 10.483], [3.634, 5.186, 5.304], [0.955, 4.293, 1.986], [9.717, 4.757, 4.751], [9.318, 6.263, 9.286], [8.374, 5.452, 1.623], [2.328, 1.89, 10.289], [5.72, 6.15, 7.531], [0.606, 7.179, 6.846], [0.713, 7.513, 1.206], [2.819, 6.092, 9.187]]}}, "structure_relaxed_by_dft": {"cubic_cell_side_angstrom": 10.68, "positions_angstrom": {"Hf": [[9.603, 0.785, 6.276], [8.993, 7.911, 3.945], [6.217, 0.712, 10.579], [3.334, 9.415, 0.471], [5.341, 0.668, 5.51], [3.568, 8.273, 5.1], [0.385, 3.564, 8.165], [1.627, 2.788, 4.894], [6.081, 8.406, 3.312], [9.047, 9.975, 1.287], [5.479, 3.887, 0.129], [3.926, 2.419, 2.538], [4.939, 9.282, 7.883], [8.011, 8.802, 6.853], [6.668, 3.555, 4.861], [4.26, 2.866, 7.741], [10.674, 10.043, 9.086], [2.037, 10.57, 6.619]], "N": [[0.746, 5.794, 8.398], [4.91, 9.931, 9.843], [2.292, 2.945, 1.305], [3.925, 0.768, 6.987], [4.909, 8.228, 1.476], [5.621, 5.033, 5.668], [4.877, 9.696, 4.366], [0.098, 3.339, 3.654]], "O": [[8.384, 1.631, 4.835], [5.409, 2.167, 4.077], [9.924, 5.992, 3.03], [5.681, 4.155, 8.671], [9.289, 4.159, 9.176], [7.256, 1.97, 9.423], [9.434, 7.667, 7.865], [6.452, 10.192, 6.763], [9.661, 0.5, 10.384], [0.674, 0.978, 5.221], [6.712, 8.117, 8.336], [4.851, 4.287, 2.143], [2.717, 4.097, 3.702], [7.769, 9.435, 2.883], [2.073, 8.903, 2.092], [3.555, 4.995, 10.573], [8.259, 4.185, 6.006], [10.457, 0.562, 2.458], [2.023, 6.076, 1.967], [0.703, 0.937, 7.73], [8.066, 4.018, 3.403], [9.363, 9.508, 5.379], [2.811, 1.368, 3.944], [4.347, 6.822, 3.792], [3.71, 5.349, 7.483], [0.406, 2.581, 9.972], [0.831, 9.076, 7.486], [3.162, 0.497, 1.542], [7.312, 7.947, 5.126], [5.023, 7.647, 6.382], [9.936, 6.722, 5.427], [2.365, 3.169, 8.55], [10.187, 8.642, 2.47], [6.207, 2.439, 6.641], [7.479, 6.823, 2.83], [5.453, 2.006, 1.224], [0.5, 4.028, 6.145], [7.329, 9.669, 0.217], [3.142, 8.914, 7.07], [3.228, 3.291, 6.036], [8.071, 1.282, 1.429], [7.646, 5.643, 8.097], [1.853, 10.525, 9.982], [4.399, 2.144, 9.691], [5.773, 5.955, 0.483], [2.211, 6.694, 5.582], [9.725, 3.49, 1.431], [7.465, 3.986, 0.449], [10.376, 5.811, 0.517], [2.279, 7.708, 10.46], [10.252, 8.672, 10.563], [9.336, 2.396, 7.519], [4.565, 7.278, 9.059], [8.996, 10.327, 7.842], [1.94, 9.504, 4.811], [8.089, 6.908, 0.075]], "Zr": [[7.629, 3.559, 7.882], [9.152, 2.099, 3.013], [1.625, 10.591, 3.096], [4.107, 6.189, 1.768], [9.06, 2.452, 10.511], [6.209, 7.882, 10.475], [3.636, 5.181, 5.303], [0.966, 4.282, 1.952], [9.72, 4.764, 4.756], [9.33, 6.253, 9.283], [8.368, 5.447, 1.621], [2.328, 1.871, 10.277], [5.72, 6.161, 7.52], [0.608, 7.182, 6.842], [0.706, 7.506, 1.241], [2.823, 6.099, 9.179]]}}, "run_times": ["melt and quench on the learned potential PET-MAD-S 1.6, 6 runs (98 to 103 atoms): 3,964 to 7,772 s each on 4 vCPUs (AMD EPYC, Intel Xeon).", "r²SCAN+rVV10 relaxation in VASP, 6 runs (98 to 103 atoms): 253 to 868 s each on 16 vCPUs (AMD EPYC, Intel Xeon).", "r²SCAN response to a field in VASP, 4 runs (98 to 103 atoms): 1,109 to 1,360 s each on 16 vCPUs (AMD EPYC, Intel Xeon).", "r²SCAN+rVV10 force constants in VASP, 4 runs (98 to 103 atoms): 480 to 916 s each on 16 vCPUs (AMD EPYC, Intel Xeon).", "r²SCAN+rVV10 elastic constants in VASP, 6 runs (98 to 103 atoms): 768 to 1,756 s each on 16 vCPUs (AMD EPYC, Intel Xeon).", "HSE06 levels in VASP, 4 runs (98 to 103 atoms): 182 to 345 s each on 16 vCPUs (AMD EPYC, Intel Xeon).", "r²SCAN optical spectrum in VASP, 4 runs (98 to 103 atoms): 581 to 946 s each on 16 vCPUs (AMD EPYC)."]}